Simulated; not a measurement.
{"property": "energy of a planar fault", "host": "Cu3Au", "host_structure": "L1₂", "fault": "superlattice extrinsic stacking fault on (1 1 1), with a shift of 1/3[-1 -1 2] on each of two neighbouring planes", "series": ["The superlattice extrinsic stacking fault on (1 1 1), with a shift of 1/3[-1 -1 2] on each of two neighbouring planes in L1₂ crystals", "Planar faults in L1₂ Cu3Au"], "definition": "The energy is the excess over the perfect crystal, for each unit of the fault's area.", "method": "r²SCAN, with plane waves and PAW, in a periodic cell of 44 atoms with no vacuum, and one fault in its 24 Å. The learned potential PET-MAD relaxed 4 shaken starts, and 4 in cells doubled in the plane. r²SCAN relaxed the ideal structure, the potential's lowest and a shake of the best, with the atoms and the cell's third vector free. No atom was added or removed. The plane waves faded out smoothly about a cutoff of 450 eV, with Gaussian smearing of 0.2 eV, and energies are taken to zero width. It was relaxed on 8×8×2 (generalised) k-points, and its energy is on 15×15×6 (generalised). The DFT code's search for lower electronic states ran on each final structure, on the coarser mesh, and included magnetic ones. PBEsol, RPBE and LDA repeated it as single points on r²SCAN's structures, at 360, 360 and 360 eV. The structures were scaled by 0.994 for PBEsol, 1.024 for RPBE and 0.983 for LDA, which brings the pure host to that functional's own volume. There is no spin–orbit coupling, and no vibration or temperature. Neighbours are listed out to 3.22 Å, or to 1.22 times the nearest one's distance if that is more.", "known_errors": "This method missed its check against measurements. On 15 faults in eight ordered metals the median error was 41% (57 mJ/m²), 13 were too high, seven of them twofold or more, and only 52 of 75 pairs were in the right order. Cells half as long again moved 14 faults' energies by 1.2 mJ/m² (0.5%) on average, and at most by 9 (2.5%). A search with about three times the starts changed none of 19 boundaries drawn at random. A metal's expansion is an estimate, corrected by the finer mesh's stress and a guessed stiffness, and can differ by 0.05 Å from its relaxed structure's.", "fault_energy_mJ_per_m2": {"r2SCAN": 38.2, "PBEsol": 49.2, "RPBE": 33.8, "LDA": 52.6}, "agreement": "The methods agree on the sign. They span 18.8, or 43% of their mean size.", "at_the_fault_r2SCAN": {"energy_for_each_cell_of_the_plane_meV": 57.6, "area_of_that_cell_ang2": 24.15, "on_the_coarser_mesh_mJ_per_m2": 58.3, "expansion_along_the_normal_ang": 0.01, "nearest_inequivalent_atoms": [{"element": "Cu", "height_ang": -4.32, "neighbours_ang": "4 Cu at 2.633, 2 Cu at 2.637, 4 Au at 2.641, 2 Cu at 2.646", "bader_charge_e": 0.2}, {"element": "Au", "height_ang": -4.31, "neighbours_ang": "6 Cu at 2.640, 3 Cu at 2.645, 3 Cu at 2.669", "bader_charge_e": -0.57}, {"element": "Au", "height_ang": -2.17, "neighbours_ang": "9 Cu at 2.641, 3 Cu at 2.648", "bader_charge_e": -0.57}, {"element": "Cu", "height_ang": -2.16, "neighbours_ang": "2 Cu at 2.550, 2 Cu at 2.626, 2 Cu at 2.631, 2 Au at 2.641, 2 Au at 2.670, 2 Cu at 2.730", "bader_charge_e": 0.18}, {"element": "Cu", "height_ang": 0.0, "neighbours_ang": "4 Cu at 2.626, 2 Au at 2.640, 4 Cu at 2.640, 2 Au at 2.648", "bader_charge_e": 0.2}, {"element": "Au", "height_ang": 0.0, "neighbours_ang": "6 Cu at 2.640, 6 Cu at 2.671", "bader_charge_e": -0.57}]}, "starts_on_the_coarser_mesh_r2SCAN": [{"start": "the ideal structure", "atoms": 44, "energy_mJ_per_m2": 58.3, "sideways_move_from_the_ideal_ang": 0.0, "ended": "as the one given"}, {"start": "the potential's lowest", "atoms": 44, "energy_mJ_per_m2": 58.2, "sideways_move_from_the_ideal_ang": 0.0}, {"start": "a shake of the best", "atoms": 44, "energy_mJ_per_m2": 58.1, "sideways_move_from_the_ideal_ang": 0.0}], "perfect_crystal_r2SCAN": {"space_group": "Pm-3m (221)", "unstrained_cell_to_which_the_indices_refer": {"a_ang": 3.734, "b_ang": 3.734, "c_ang": 3.734, "alpha": 90.0, "beta": 90.0, "gamma": 90.0}, "bulk_modulus_at_fixed_shape_and_sites_GPa": 161, "atoms": [{"element": "Cu", "neighbours_ang": "4 Au at 2.640, 8 Cu at 2.640", "bader_charge_e": 0.19}, {"element": "Au", "neighbours_ang": "12 Cu at 2.640", "bader_charge_e": -0.57}]}, "structure_r2SCAN": {"space_group": "R-3m (166)", "cell_ang": [[5.281, 0.0, 0.0], [2.64, 4.573, 0.0], [-2.64, 1.524, 23.732]], "atoms_ang": ["Cu 3.958 3.812 1.069", "Cu 5.281 1.522 1.069", "Cu 6.603 3.812 1.069", "Au 2.640 1.524 1.069", "Cu 3.959 0.763 3.229", "Cu 2.640 3.047 3.229", "Cu 1.321 0.763 3.229", "Au 5.281 3.049 3.220", "Cu 1.317 2.288 5.380", "Cu 5.281 4.570 5.380", "Cu 3.963 2.288 5.380", "Au 2.640 4.573 5.389", "Cu 4.005 3.785 7.543", "Cu 0.000 1.576 7.543", "Cu 1.275 3.785 7.543", "Au 2.640 1.524 7.534", "Cu 1.320 2.287 9.699", "Cu 5.281 4.573 9.699", "Cu 3.960 2.287 9.699", "Au 2.640 4.573 9.699", "Cu -1.365 0.788 11.856", "Cu 2.640 2.997 11.856", "Cu 1.365 0.788 11.856", "Au 0.000 3.049 11.865", "Cu 1.323 2.285 14.019", "Cu 5.281 4.576 14.019", "Cu 3.958 2.285 14.019", "Au 2.640 4.573 14.010", "Cu 3.962 3.810 16.169", "Cu 0.000 1.526 16.169", "Cu 1.319 3.810 16.169", "Au 2.640 1.524 16.179", "Cu 1.322 5.334 18.329", "Cu 2.640 3.051 18.329", "Cu 3.958 5.334 18.329", "Au 0.000 3.049 18.329", "Cu 1.320 2.287 20.485", "Cu 0.000 4.573 20.485", "Cu -1.320 2.287 20.485", "Au 2.640 4.573 20.490", "Cu 3.961 3.811 22.645", "Cu 0.000 1.525 22.645", "Cu 1.320 3.811 22.645", "Au 2.640 1.524 22.641"]}, "run_times": ["r²SCAN relaxation of the perfect crystal, in the DFT code (4 atoms): 24 s on 8 vCPUs (AMD EPYC).", "a search of a boundary's structures on the learned potential PET-MAD (44 atoms): 43 s on 16 vCPUs (AMD EPYC).", "r²SCAN relaxation of a fault, with single points of it and of the perfect crystal, in the DFT code (44 atoms): 2,346 s on 16 vCPUs (Intel Xeon).", "PBEsol search for the perfect crystal's volume, in the DFT code (4 atoms): 5 s on 8 vCPUs (AMD EPYC).", "PBEsol single points on r²SCAN's structures, in the DFT code (44 atoms): 377 s on 16 vCPUs (Intel Xeon).", "RPBE search for the perfect crystal's volume, in the DFT code (4 atoms): 9 s on 8 vCPUs (AMD EPYC).", "RPBE single points on r²SCAN's structures, in the DFT code (44 atoms): 506 s on 16 vCPUs (Intel Xeon).", "LDA search for the perfect crystal's volume, in the DFT code (4 atoms): 6 s on 8 vCPUs (AMD EPYC).", "LDA single points on r²SCAN's structures, in the DFT code (44 atoms): 614 s on 16 vCPUs (Intel Xeon)."]}